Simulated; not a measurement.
{"property": "XPS core-level shifts at a defect", "host": "monoclinic ZrO₂", "formula": "ZrO2", "space_group": "P2_1/c", "defect": "F on a site of O next to a vacancy of Zr", "symbol": "F_O–v_Zr(-3)", "charge": -3, "series": ["Core-level shifts of F in monoclinic ZrO₂", "Core-level shifts of the host's atoms around a guest on a site of O next to a vacancy of Zr in monoclinic ZrO₂"], "method": "Every value is calculated by DFT, and not measured, in the plane-wave PAW program VASP 6.6.1. The cell has 144 sites, on a lattice from r²SCAN in our DFT code, with one mean-value k-point, a cutoff of 410 eV and the PAW files F, O and Zr_sv. The start is the lowest state of this charge in an earlier search of many sites, shapes and spins, in r²SCAN and HSE06. Its relaxation is in the meta-GGA r²SCAN, as a closed shell. That state's bonds, charges and core levels are used to choose at most three atoms, within 5.5 Å of the defect. On that structure, r²SCAN, the screened hybrid HSE06 and the GGA PBEsol give each one's binding energy as the difference of two total energies (ΔSCF), without and with a whole core hole. Its electron leaves the cell, the valence electrons relax, and the atoms and the other core electrons are held. The hole has no spin, and there is no spin–orbit coupling. Such an energy holds a constant of the PAW file, so only its shift is given, from a reference in the same supercell. Our own code aligns each cell with the perfect one by its far atoms' core levels, and takes out the potential of a charged defect's images, as Kumagai and Oba's point charges (Phys. Rev. B 89, 195205) in the crystal's calculated static permittivity. Bader charges are from critic2, with the smooth valence density summed in the whole density's basins, so they can differ from all-electron ones. The warm-ups start from neutral atoms' density, which in a charged cell draws a harmless warning from VASP's mixer (BRMIX).", "definitions": "A positive shift is to a higher binding energy. It's that between two peaks of one sample, with one Fermi level, in the limit of few defects. A defect that moves the Fermi level also moves all the peaks together, which isn't counted. A charged defect's own potential is counted, with no screening by free carriers or by a nearby defect of the other sign. The initial-state part is from the Kohn–Sham core level in the ground state, and the screening part is the rest, which is negative where the electrons screen the hole better than at the reference. The final state is the one that an SCF with a closed shell reached, and there are no satellites, widths or intensities. Few atoms lie beside a dilute defect, so a shift doesn't show that its peak could be seen. A small v is a vacancy.", "lab_check": "This method missed its lab check, whose mark was a mean miss of 25%. On 36 shifts of a host's atom with one or two known bonds changed, r²SCAN's mean miss was 0.63 eV, or 56% of the measured shifts' mean size (59% in HSE06 and 52% in PBEsol). Of the 34 that were measured at 0.3 eV or more, it gave 33 the right sign and 1 almost no shift, but it gave the smaller shift of Si–H in silicon the wrong sign. All are lines of O, C, Si, Ge or As, so no metal's line was checked, and none was measured at a lone defect in a bulk crystal. They are of the same bond at a surface, at an interface or in a film, where its strain, screening and charge differ. Our shift was too large in 13 of the 14 where our defect was charged (mostly O–H), and too small in 15 of the 22 where it was neutral. On 6 shifts between two forms of a guest, mostly in heavily doped or implanted samples, r²SCAN's mean miss was 2.55 eV (89%), with every sign right. Most of that miss is from two shifts in SiO₂ between forms of opposite charge, which it made about 2.5 times too large.", "known_error": "In our tests in r²SCAN, a cell about twice as large moved 35 shifts at 16 charged defects by a mean 0.02 eV (1.5% of their mean size) and at most 0.08, and 12 shifts at 6 neutral ones by a mean 0.04 eV (6%) and at most 0.15, at a deep defect in silicon. A cutoff of 600 eV with harder PAW files for the light elements moved 20 shifts by a mean 0.01 eV (0.7%). Like atoms' core levels in the perfect cells differ by up to 0.04 eV, and mostly by under 0.01, so a shift of under 0.1 eV means little. Searching 61 defects again, with three times the random moves, found a lower state at 7 of their 183 stable charges (4%).", "lines": [{"line": "F 1s", "atom": "F1", "which": "the defect's own F", "neighbours_in_r²SCAN": "2 Zr at 2.08 to 2.18 Å and 2 O at 2.52 to 2.69 Å", "Bader_charge_in_r²SCAN_e": -0.76, "against": "the line of F_O(+1) in the same crystal", "shift_eV": {"r²SCAN": -1.84, "HSE06": -1.89, "PBEsol": -1.76}, "agreement_between_methods": "The three methods agree on the sign. They span 0.13 eV, or 7% of their mean size.", "parts_in_r²SCAN_eV": {"initial_state": -1.77, "screening": -0.07}, "alignment_and_images_included_in_r²SCAN_eV": -0.82, "reference_sites_in_r²SCAN": [{"neighbours": "3 Zr at 2.17 to 2.30 Å and 6 O at 2.50 to 2.80 Å", "Bader_charge_e": -0.8}]}, {"line": "Zr 3d", "atom": "Zr3", "which": "the Zr whose bonds the defect changes most, or one of several such, which is on or near a site of its own, 2.2 Å from the nearest part of the defect", "neighbours_in_r²SCAN": "6 O at 2.06 to 2.25 Å and 1 F at 2.18 Å", "Bader_charge_in_r²SCAN_e": 2.66, "against": "the line of Zr in the perfect crystal", "shift_eV": {"r²SCAN": -0.34, "HSE06": -0.33, "PBEsol": -0.34}, "agreement_between_methods": "The three methods agree on the sign. They span 0.01 eV, or 3% of their mean size.", "parts_in_r²SCAN_eV": {"initial_state": -0.36, "screening": 0.02}, "alignment_and_images_included_in_r²SCAN_eV": -0.64, "reference_sites_in_r²SCAN": [{"neighbours": "7 O at 2.05 to 2.27 Å", "Bader_charge_e": 2.66}]}, {"line": "O 1s", "atom": "O7", "which": "the O whose bonds the defect changes most, or one of several such, which is on or near a site of its own, 2.5 Å from the nearest part of the defect", "neighbours_in_r²SCAN": "3 Zr at 2.04 to 2.17 Å", "Bader_charge_in_r²SCAN_e": -1.3, "against": "the line of O on the same kind of site in the perfect crystal", "shift_eV": {"r²SCAN": -1.22, "HSE06": -1.3, "PBEsol": -1.19}, "shift_from_the_mean_line_of_all_its_sites_eV": {"r²SCAN": -1.0, "HSE06": -1.05, "PBEsol": -0.96}, "agreement_between_methods": "The three methods agree on the sign. They span 0.11 eV, or 9% of their mean size.", "parts_in_r²SCAN_eV": {"initial_state": -1.19, "screening": -0.03}, "alignment_and_images_included_in_r²SCAN_eV": -0.64, "reference_sites_in_r²SCAN": [{"is_this_atom's": true, "share": 0.5, "neighbours": "4 Zr at 2.15 to 2.27 Å", "Bader_charge_e": -1.36, "shift_from_the_mean_eV": 0.22}, {"share": 0.5, "neighbours": "3 Zr at 2.05 to 2.16 Å", "Bader_charge_e": -1.3, "shift_from_the_mean_eV": -0.22}]}], "structure_in_r²SCAN": {"shape": "One F lies on a 3-fold site of O, with 2 Zr at 2.08 to 2.18 Å and 2 O at 2.52 to 2.69 Å. A 7-fold site of Zr is empty, 2.11 Å from the F. The site of O that holds F is of kind 2 of 2, which has 3 Zr at 2.05 to 2.16 Å in the perfect crystal.", "largest_force_eV_per_Å": 0.03, "nearest_and_most_shifted_atoms": {"columns": "atom, x, y and z (Å from the defect's middle), Bader charge (e), and initial-state shift (eV; F 1s, O 1s and Zr 3d) from its own site in the perfect crystal, or for one of the defect's own atoms from its reference", "rows": ["F1 -0.606 -0.784 0.356 -0.76 -1.77", "Zr2 -2.362 -1.864 0.060 +2.66 -0.22", "Zr3 0.224 -1.370 2.287 +2.66 -0.36", "O4 -1.236 1.932 -0.659 -1.20 -1.18", "O5 -0.183 0.030 -2.428 -1.22 -1.10", "O6 1.357 2.392 1.196 -1.27 -1.10", "O7 2.383 -0.456 -1.498 -1.30 -1.19", "O8 1.829 -0.393 1.423 -1.29 -0.98", "O9 1.842 2.481 -1.647 -1.28 -0.96", "O10 -1.542 -2.495 1.949 -1.31 -0.42", "O11 -1.125 -3.322 -0.656 -1.31 -0.34", "O12 -1.022 0.110 2.981 -1.31 -0.38", "O13 1.240 -2.955 1.050 -1.36 -0.46", "O14 -2.985 -0.362 -1.327 -1.37 -0.37", "O15 -3.390 -0.273 1.292 -1.37 -0.34", "Zr16 -1.731 1.215 -2.452 +2.63 -0.91", "Zr17 1.060 -1.356 -2.964 +2.62 -0.88"]}, "references": {"F_O(+1)": "One F lies on a 3-fold site of O, with 3 Zr at 2.17 to 2.30 Å and 6 O at 2.50 to 2.80 Å. The site of O that holds F is of kind 2 of 2, which has 3 Zr at 2.05 to 2.16 Å in the perfect crystal."}, "primitive_cell_Å": ["5.1534 0.0000 -0.0098", "0.0000 5.2249 0.0000", "-0.8617 0.0000 5.2606"], "supercell_matrix": [[-1, -2, -1], [1, -2, 1], [-2, 1, 1]], "nearest_image_Å": 12.5}, "run_times": ["r²SCAN relaxation in VASP, with core levels and a triplet's single point, 2 runs (143 to 144 atoms): 848 to 1,013 s each on 16 vCPUs (AMD EPYC).", "r²SCAN relaxation of the perfect cell in VASP, with core levels and Bader charges (144 atoms): 405 s on 16 vCPUs (AMD EPYC).", "r²SCAN single point in VASP, and its Bader charges in critic2, 3 runs (143 to 144 atoms): 241 to 312 s each on 16 vCPUs (AMD EPYC).", "r²SCAN single points without a core hole and with each, in VASP, from a semilocal warm-up, 4 runs (143 to 144 atoms): 260 to 1,103 s each on 16 vCPUs (AMD EPYC).", "HSE06 single point without a core hole, in VASP, from a semilocal warm-up, 3 runs (143 to 144 atoms): 1,351 to 1,469 s each on 16 vCPUs (AMD EPYC).", "HSE06 single point with a core hole, in VASP, from a semilocal warm-up, 7 runs (143 to 144 atoms): 721 to 1,582 s each on 16 vCPUs (AMD EPYC, Intel Xeon).", "PBEsol single points without a core hole and with each, in VASP, from a semilocal warm-up, 4 runs (143 to 144 atoms): 239 to 669 s each on 16 vCPUs (AMD EPYC).", "PBEsol single point without a core hole, in VASP, from a semilocal warm-up (144 atoms): 140 s on 16 vCPUs (AMD EPYC)."]}